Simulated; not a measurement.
{"formula": "NaLiCuBr3", "space_group": "P2_1/m", "property": "relaxed structure and formation energy", "method": {"name": "r²SCAN", "program": "dft", "known_error": "On oxides and halides in our tests, it missed measured formation enthalpies by 0.07 eV per atom and volumes by 1% on average. Its competing phases and elements may have used any of our builds. Put on one zero, their energies agreed within 0.13 meV per atom in nine of ten, but about one magnetic run in fifty ended in another state."}, "notes": ["The hull is built from a list of measured and predicted phases of these elements, in the same method. Most of those were relaxed by a learned potential and then loosely by DFT, which in a few left the potential's cell as it was.", "In our tests the cohesive energies of 22 transition metals missed by 0.4 eV per atom on average, and a compound carries its elements' errors in proportion.", "A label such as Br1 counts that element's sites, in the structure's order.", "The formation energy is relative to bcc Na, bcc Li, fcc Cu and solid Br₂.", "Our list of phases has no other structure of this formula, so none was compared.", "r²SCAN binds monovalent Cu in halides too weakly against divalent Cu and the metal, by 0.3 to 0.5 eV for each Cu atom in our tests against measurement. So it makes the real CuCl, CuBr and CuI unstable, and halides with less Cu too stable.", "r²SCAN puts Cu's and Ag's filled d levels too high, so such a compound's gap is typically 1 to 2 eV too narrow, and can close."], "structure": {"cell": {"a": 8.049, "b": 3.922, "c": 9.27, "beta": 102.83}, "sites": [["Na", "2e", 0.186, 0.25, 0.21], ["Li", "2e", 0.6485, 0.25, 0.1326], ["Cu", "2e", 0.0727, 0.25, 0.576], ["Br", "2e", 0.0987, 0.25, 0.8476], ["Br", "2e", 0.5688, 0.25, 0.8428], ["Br", "2e", 0.7585, 0.25, 0.479]], "relaxed_in": "r²SCAN", "before_relaxation": {"source": "a calculated one from the Alexandria database", "space_group": "P2_1/m", "cell": {"a": 8.088, "b": 3.941, "c": 9.5, "beta": 102.16}, "sites": [["Na", "2e", 0.1846, 0.25, 0.2142], ["Li", "2e", 0.6481, 0.25, 0.1275], ["Cu", "2e", 0.0736, 0.25, 0.5768], ["Br", "2e", 0.1015, 0.25, 0.8439], ["Br", "2e", 0.5709, 0.25, 0.8455], ["Br", "2e", 0.7591, 0.25, 0.4823]]}}, "values": {"formation_energy_eV_per_atom": -1.27, "energy_above_hull_meV_per_atom": 39, "cohesive_energy_eV_per_atom": 3.03, "band_gap_eV": 2.2, "gap_is_direct": true, "least_direct_gap_eV": 2.2, "density_g_per_cm3": 3.88, "volume_Å3_per_atom": 23.77, "magnetic_order": "none", "dimensions_of_bonding": 3, "is_polar": false, "nearest_neighbours_Å": {"Cu–Br": 2.48, "Li–Br": 2.62, "Na–Br": 2.9}, "neighbours": {"Na": "7 Br at 2.90 to 3.43 Å", "Li": "6 Br at 2.62 to 3.14 Å [LiBr₆ octahedron, uneven bonds, angles 84 to 94°]", "Cu": "4 Br (1 at 2.48, 1 at 2.49 and 2 at 2.50 Å) and 2 Cu at 2.54 Å [CuBr₄ tetrahedron, angles 103 to 119°]", "Br1": "1 Cu at 2.48 Å, 2 Li at 2.80 Å and 3 Na (2 at 2.97 and 1 at 3.28 Å)", "Br2": "3 Li (1 at 2.62 and 2 at 2.67 Å) and 2 Na at 2.90 Å", "Br3": "3 Cu (1 at 2.49 and 2 at 2.50 Å), 1 Li at 3.14 Å and 2 Na at 3.43 Å"}, "shortest_distances_of_other_pairs_Å": {"Li–Li": 3.6, "Li–Cu": 3.67, "Na–Cu": 3.7, "Na–Na": 3.92, "Na–Li": 3.94}, "lowest_mixture_of_other_formulas": [{"formula": "LiBr", "space_group": "P6_3mc", "share_of_atoms": 0.333, "formation_energy_eV_per_atom": -1.743, "structure_is_from": "the Materials Project"}, {"formula": "NaBr", "space_group": "Fm-3m", "share_of_atoms": 0.333, "formation_energy_eV_per_atom": -1.807, "structure_is_from": "the Materials Project"}, {"formula": "Cu3Br4", "space_group": "P-43m", "share_of_atoms": 0.292, "formation_energy_eV_per_atom": -0.432, "structure_is_from": "OQMD"}, {"formula": "Cu", "share_of_atoms": 0.042}], "energy_above_that_mixture_meV_per_atom": 39}, "notes_on_the_results": {"notes": ["DFT reaches this structure both by itself and after a learned potential has taken the relaxation's first steps. No distortion of lower symmetry was looked for, except any that an order of spins or orbitals brings, so the crystal may be unstable against one.", "Through its 7 Br, Na shares faces with 2 Na, edges with 2 Na, 4 Li and 3 Cu, and corners with 6 Li and 3 Cu. Through its 6 Br, Li shares edges with 4 Na, 4 Li and 2 Cu, and corners with 6 Na and 1 Cu. Through its 4 Br, Cu shares edges with 3 Na, 2 Li and 2 Cu, and corners with 3 Na, 1 Li and 2 Cu (Cu–Br–Cu 103°).", "The LiBr in the mixture lies 7 meV per atom below its usual form, which is in space group Fm-3m (COD 9008664).", "No moments survive from a start with parallel spins.", "The band gap is direct, at Γ."]}, "run_times": {"relaxation_and_ground_state": ["The learned potential PET-MAD, first guess at the structure, which DFT may not use (12 atoms): 7 s on 4 vCPUs (AMD EPYC).", "r²SCAN single point, 3 runs (12 atoms): from 14 s (30 k-points, spin-polarised) to 20 s (140 k-points) on 4 vCPUs (Intel Xeon), summing to 52 s.", "r²SCAN relaxation, 2 runs (12 atoms): 20 s (24 k-points, 4 steps) and 29 s (36 k-points, 6 steps) on 4 vCPUs (Intel Xeon).", "r²SCAN single point with band energies (12 atoms, 36 k-points, bands at 92 k-points): 12 s on 16 vCPUs (Intel Xeon).", "r²SCAN single point with band energies (12 atoms, 36 k-points, bands at 5 k-points): 10 s on 4 vCPUs (Intel Xeon).", "Together these used 11 vCPU-minutes."]}}